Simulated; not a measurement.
{"formula": "TlAlSi3O8", "space_group": "P-1", "property": "band gap", "method": {"name": "HSE06, without phonons or spin–orbit coupling, but for the values that name the coupling", "program": "dft", "known_error": "In our tests on 56 compounds of Tl, Pb or Bi, HSE06 without spin–orbit coupling missed the measured gap by 0.5 eV on average, and was usually too wide."}, "notes": ["HSE06's band edges were sought on its k-mesh, at points where the ground state's bands lie at or near their edges, and where its own levels pointed to a narrower gap. So a place that symmetry doesn't fix is usually taken from those bands, and is only rough.", "The change that spin–orbit coupling makes to the gap is from HSE06 made self-consistent with it.", "In our tests on 16 gaps under 4 eV, HSE06 with the coupling was 0.2 eV narrower than measured on average, and it can be 1 eV narrower in an ionic crystal.", "Coordinates of k are in the reciprocal axes of the conventional cell."], "structure": {"cell": {"a": 7.272, "b": 7.721, "c": 8.013, "alpha": 111.27, "beta": 105.28, "gamma": 104.3}, "sites": [["Tl", "2i", 0.1517, 0.2991, 0.2782], ["Al", "2i", 0.2147, 0.8177, 0.2005], ["Si", "2i", 0.2326, 0.1952, 0.8231], ["Si", "2i", 0.3337, 0.6009, 0.8433], ["Si", "2i", 0.3463, 0.8337, 0.6007], ["O", "2i", 0.0199, 0.1495, 0.8526], ["O", "2i", 0.2104, 0.6614, 0.9779], ["O", "2i", 0.2341, 0.9888, 0.6737], ["O", "2i", 0.2543, 0.7216, 0.3671], ["O", "2i", 0.2717, 0.3582, 0.7393], ["O", "2i", 0.2756, 0.6569, 0.6648], ["O", "2i", 0.4081, 0.0549, 0.2996], ["O", "2i", 0.4174, 0.2883, 0.0364]], "relaxed_in": "r²SCAN", "starting_structure": "a calculated one from the Materials Project"}, "values": {"band_gap_eV": 5.98, "gap_type": "indirect", "valence_top_at": "zone-boundary point k = (0.5, −0.5, 0)", "conduction_bottom_at": "zone-boundary point k = (0.5, 0, 0)", "least_direct_gap_eV": 6.11, "least_direct_gap_at": "near k = (−0.51, 0.1, 0.09)", "band_gap_with_spin_orbit_eV": 5.75, "least_direct_gap_with_spin_orbit_eV": 5.87}, "ground_state": {"method": "r²SCAN", "program": "dft", "energy_above_hull_meV_per_atom": 0, "band_gap_eV": 5.12, "band_gap_with_spin_orbit_eV": 4.87, "magnetic_order": "none"}, "run_times": {"this_property": ["HSE06 single point with band energies, 2 runs (26 atoms): 14 s (12 k-points, bands at 3 k-points) and 16 s (18 k-points, bands at 7 k-points) on 16 vCPUs (AMD EPYC).", "HSE06+SOC single point with band energies (26 atoms, 12 k-points, bands at 3 k-points): 1.7 min on 32 vCPUs (Intel Xeon).", "Together these used 63 vCPU-minutes."]}}